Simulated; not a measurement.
{"material": "amorphous SiO₂/largely crystalline HfO₂ with an oxide layer of 75% Pb and 25% Th", "family": "dipole layers between amorphous silica and largely crystalline hafnia", "design": {"dopant": "Pb", "codopant": "Th", "share": 25}, "added_cations_1e14_per_cm2": {"Pb": 5.44, "Th": 1.81}, "method": "Learned potentials made this structure. NEP89 quenched the two films, and PET-MAD relaxed them, and then, with every mass set to 25 u, melted the middle of the stack at 5000 K, held it at 3200 K for 4.5 ps, cooled it to 1400 K in 9 ps and then to 100 K, and relaxed it. r²SCAN at 500 eV (PAW, Γ point, dipole correction) then relaxed it for up to 12 steps, towards 0.12 eV/Å. Atoms tagged 0 stayed where the potentials put them, and those tagged 2 moved as one body. The undoped stacks' and crystalline oxides' values were calculated beforehand in the DFT code, with the same PAW files. A threshold shift is the vacuum step of a blank, which is the same stack with a layer of HfO₂, less this stack's.", "check_against_measurements": "This method missed its check: for six elements, differences between mean shifts were 0.32 V off, where 0.25 was allowed and predicting no change gives 0.44. That supports a large change's direction, and not its size. The other quantities are unchecked. No measured shift was compared for Pb. No measured shift was compared for Th.", "limits": "There is no silicon channel, gate metal or fixed charge, and the layer was put at the interface by hand. The potentials have no explicit long-range electrostatics. PET-MAD's energies favour large dipoles more than r²SCAN's do, so it probably exaggerates differences between layers. The slab's free faces can set its gap. The melt's height is fixed by an assumed volume for each oxide, which the added thickness mostly repeats.", "note": "This is one small glass. Its step scatters from glass to glass by 0.6 to 1.2 V, depending on the layer, so only the mean of many is a prediction. A state's shares are as the DFT code divides it among the atoms, and another division would give other shares.", "zero_of_the_shifts": "The blank only adds HfO₂ to HfO₂, which should shift nothing, yet its vacuum step lies 0.26 ± 0.05 V from that of the stack with no layer, for an unknown cause. So the zero of these shifts is unsure by about that much, and those from the blank were mostly more negative than the measured ones.", "threshold_shift_of_all_cells_V": {"mean": -0.705, "standard_error": 0.078, "cells": 128, "mean_from_the_stack_with_no_layer": -0.44}, "r2SCAN": {"vacuum_step_hafnia_less_silica_eV": -0.968, "slab_gap_eV": 3.131, "highest_filled_state_shares": {"O": 0.69, "Si": 0.02, "Hf": 0.01, "Th": 0.01, "Pb": 0.26}, "lowest_empty_state_shares": {"O": 0.37, "Si": 0.01, "Hf": 0.02, "Th": 0.0, "Pb": 0.6}, "threshold_shift_V": -0.03, "largest_force_left_eV_per_angstrom": 0.048, "dopants": {"Pb": {"effective_coordination_number": 3.16, "oxygen_bond_angstrom": 2.322, "share_of_its_oxygens_on_Si": 0.4, "share_of_its_oxygens_on_Hf": 0.67}, "Th": {"effective_coordination_number": 6.42, "oxygen_bond_angstrom": 2.386, "share_of_its_oxygens_on_Si": 0.07, "share_of_its_oxygens_on_Hf": 0.86}}, "Si_O_Si_bridges": 45, "oxygens_on_one_Si": 6, "O_O_bonds": 0}, "structure_from_the_learned_potentials": {"cell_angstrom": [10.5, 10.5, 30.0], "elements": "O O Si Si Si Si O Si O O O Si O O O O O O O O Si Si Si Si O O O O O O O Si O O O O O O Si O Si O O O Si Si Si Si O O Si Si Si O O O Si O O O O O O Si Si Si O O O O O O Hf O O O Hf O Hf O O Hf Hf O Hf O O O O Hf O Hf Hf O O O O O O O O O O O O O O O O Hf O O Hf Hf O Hf O O O O Hf Hf Hf O Hf Hf Hf Hf O O O O O O Hf O O O O Hf Hf O O Hf O Th O Pb Pb O O O O Pb Pb O Pb O Pb O Th O", "tags": "010000111110011101010010010000100010011011011011111011111011000100110000112111222221222122211122112221212111111212222112121212211211222112112121111111111111111111", "positions_angstrom": [[1.488, 1.186, 7.092], [3.723, 1.569, 9.889], [5.208, 3.607, 6.436], [2.001, 6.512, 8.657], [0.108, 1.765, 7.787], [2.524, 10.424, 6.866], [10.278, 3.679, 11.257], [10.045, 0.971, 13.514], [4.496, 3.211, 11.937], [3.716, 0.786, 12.354], [8.421, 1.046, 13.272], [10.142, 4.735, 8.087], [2.964, 9.984, 8.385], [10.272, 6.954, 11.774], [4.69, 9.694, 10.479], [8.344, 10.292, 10.937], [0.076, 7.246, 5.293], [10.289, 8.845, 9.977], [6.92, 10.474, 6.305], [6.926, 9.415, 18.158], [5.449, 0.636, 6.639], [6.545, 5.991, 6.578], [5.342, 4.51, 11.482], [3.738, 6.014, 6.301], [5.057, 3.62, 8.053], [6.55, 4.065, 10.347], [7.717, 6.801, 5.822], [5.443, 2.107, 5.959], [2.614, 6.814, 5.469], [1.752, 9.341, 5.934], [1.937, 7.215, 10.121], [5.653, 4.68, 9.116], [9.348, 0.839, 7.277], [1.266, 7.563, 7.661], [8.034, 7.698, 10.61], [9.539, 5.99, 7.266], [3.376, 6.123, 7.886], [5.294, 9.401, 13.18], [8.64, 6.797, 11.852], [9.103, 8.836, 6.408], [5.021, 10.347, 11.94], [0.332, 1.767, 9.418], [10.342, 3.314, 7.306], [0.161, 1.126, 12.006], [8.727, 3.96, 10.738], [9.23, 7.217, 6.222], [3.494, 2.092, 11.395], [7.811, 1.066, 11.75], [4.545, 5.236, 10.21], [8.984, 4.4, 9.194], [0.537, 2.296, 10.951], [4.172, 0.146, 9.264], [1.29, 9.055, 13.757], [8.337, 5.224, 11.682], [8.054, 7.319, 13.276], [1.516, 8.798, 12.163], [0.764, 7.97, 10.974], [7.96, 9.428, 8.502], [2.032, 2.716, 11.412], [8.202, 2.427, 11.003], [6.523, 4.466, 6.01], [3.907, 4.44, 5.873], [3.986, 0.092, 6.119], [8.648, 9.066, 9.95], [1.427, 7.761, 6.044], [8.323, 10.082, 7.075], [5.767, 5.264, 12.774], [1.434, 7.496, 17.921], [5.176, 6.732, 6.111], [1.083, 5.178, 8.697], [6.45, 5.825, 8.229], [5.37, 0.556, 8.258], [7.113, 2.322, 20.726], [9.241, 2.702, 20.755], [7.466, 4.282, 22.885], [10.396, 9.92, 13.947], [5.784, 8.03, 17.498], [3.246, 6.307, 16.369], [7.467, 8.063, 24.264], [0.471, 6.816, 22.682], [3.966, 4.288, 22.894], [5.717, 5.399, 23.168], [3.965, 8.066, 24.27], [9.278, 5.518, 21.096], [5.717, 0.154, 23.177], [0.466, 4.287, 22.894], [9.216, 1.517, 24.657], [6.028, 0.464, 21.018], [2.215, 1.522, 24.664], [3.966, 2.818, 24.288], [5.717, 1.519, 24.654], [0.325, 3.979, 20.703], [7.406, 6.301, 20.454], [2.453, 0.386, 21.097], [2.217, 9.214, 24.701], [2.216, 3.966, 24.707], [1.113, 2.377, 19.651], [2.229, 10.074, 17.245], [9.213, 3.962, 24.706], [0.469, 9.541, 22.884], [3.959, 1.569, 22.701], [5.56, 5.587, 21.077], [2.215, 6.772, 24.648], [0.574, 9.796, 19.442], [7.465, 1.564, 22.699], [7.8, 1.34, 19.146], [7.263, 4.201, 19.661], [5.106, 2.934, 20.348], [3.335, 1.225, 18.893], [2.121, 5.465, 17.845], [6.159, 8.098, 20.77], [3.954, 6.817, 22.684], [2.47, 8.267, 16.281], [0.468, 8.064, 24.269], [5.718, 9.21, 24.696], [2.216, 0.16, 23.182], [7.466, 9.537, 22.878], [8.574, 7.853, 19.816], [5.93, 3.727, 17.294], [3.965, 9.541, 22.884], [7.269, 9.648, 20.106], [0.466, 2.817, 24.289], [3.182, 2.22, 20.665], [9.218, 6.767, 24.636], [9.969, 1.061, 19.611], [9.216, 5.398, 23.168], [2.216, 5.404, 23.173], [4.276, 7.302, 20.548], [3.588, 5.883, 19.344], [5.72, 3.964, 24.707], [1.021, 4.198, 16.669], [2.415, 8.137, 20.685], [5.715, 6.77, 24.635], [0.468, 1.569, 22.702], [7.466, 2.815, 24.285], [0.658, 5.399, 19.341], [8.972, 10.385, 21.006], [9.215, 9.207, 24.694], [6.174, 6.389, 18.683], [2.642, 9.844, 19.283], [9.218, 0.154, 23.177], [6.871, 7.316, 15.942], [7.465, 6.811, 22.68], [5.15, 4.506, 19.021], [1.14, 7.756, 14.741], [0.29, 7.612, 20.142], [2.942, 2.596, 15.284], [4.45, 0.266, 14.957], [5.567, 7.198, 13.957], [6.208, 0.945, 11.802], [2.256, 3.99, 21.231], [0.107, 2.011, 14.597], [4.464, 8.751, 16.11], [1.236, 3.91, 14.366], [8.897, 7.881, 15.268], [2.531, 9.745, 14.53], [8.107, 3.281, 17.639], [3.368, 3.808, 18.007], [4.541, 4.227, 15.595], [4.234, 8.603, 18.902], [1.776, 1.989, 17.197], [10.132, 1.441, 17.686]]}, "structure_after_r2SCAN": {"cell_angstrom": [10.5, 10.5, 30.0], "elements": "O O Si Si Si Si O Si O O O Si O O O O O O O O Si Si Si Si O O O O O O O Si O O O O O O Si O Si O O O Si Si Si Si O O Si Si Si O O O Si O O O O O O Si Si Si O O O O O O Hf O O O Hf O Hf O O Hf Hf O Hf O O O O Hf O Hf Hf O O O O O O O O O O O O O O O O Hf O O Hf Hf O Hf O O O O Hf Hf Hf O Hf Hf Hf Hf O O O O O O Hf O O O O Hf Hf O O Hf O Th O Pb Pb O O O O Pb Pb O Pb O Pb O Th O", "tags": "010000111110011101010010010000100010011011011011111011111011000100110000112111222221222122211122112221212111111212222112121212211211222112112121111111111111111111", "positions_angstrom": [[1.488, 1.186, 7.092], [3.684, 1.565, 9.874], [5.208, 3.607, 6.436], [2.001, 6.512, 8.657], [0.108, 1.765, 7.787], [2.524, 10.424, 6.866], [10.24, 3.676, 11.25], [9.966, 0.946, 13.445], [4.436, 3.219, 11.908], [3.668, 0.811, 12.357], [8.352, 1.11, 13.207], [10.142, 4.735, 8.087], [2.964, 9.984, 8.385], [10.243, 6.874, 11.636], [4.674, 9.72, 10.509], [8.297, 10.228, 10.964], [0.076, 7.246, 5.293], [10.238, 8.81, 9.885], [6.92, 10.474, 6.305], [6.674, 9.083, 17.854], [5.449, 0.636, 6.639], [6.545, 5.991, 6.578], [5.371, 4.452, 11.473], [3.738, 6.014, 6.301], [5.057, 3.62, 8.053], [6.549, 4.0, 10.313], [7.717, 6.801, 5.822], [5.443, 2.107, 5.959], [2.614, 6.814, 5.469], [1.752, 9.341, 5.934], [1.948, 7.22, 10.104], [5.653, 4.68, 9.116], [9.348, 0.839, 7.277], [1.266, 7.563, 7.661], [7.989, 7.653, 10.554], [9.539, 5.99, 7.266], [3.376, 6.123, 7.886], [5.344, 9.545, 13.24], [8.62, 6.763, 11.793], [9.103, 8.836, 6.408], [5.0, 10.42, 11.963], [0.324, 1.766, 9.405], [10.342, 3.314, 7.306], [0.112, 1.11, 11.958], [8.696, 3.94, 10.7], [9.23, 7.217, 6.222], [3.44, 2.092, 11.377], [7.769, 1.068, 11.676], [4.592, 5.258, 10.236], [8.973, 4.412, 9.172], [0.5, 2.298, 10.934], [4.172, 0.146, 9.264], [1.082, 8.954, 13.633], [8.297, 5.194, 11.65], [8.059, 7.338, 13.198], [1.384, 8.804, 12.053], [0.704, 7.936, 10.876], [7.96, 9.428, 8.502], [1.986, 2.724, 11.398], [8.223, 2.373, 10.87], [6.523, 4.466, 6.01], [3.907, 4.44, 5.873], [3.986, 0.092, 6.119], [8.606, 9.033, 9.939], [1.427, 7.761, 6.044], [8.323, 10.082, 7.075], [5.877, 5.118, 12.78], [1.188, 7.215, 17.708], [5.176, 6.732, 6.111], [1.083, 5.178, 8.697], [6.45, 5.825, 8.229], [5.37, 0.556, 8.258], [6.779, 1.978, 20.445], [8.894, 2.362, 20.458], [7.116, 3.943, 22.587], [10.242, 9.88, 13.842], [5.533, 7.669, 17.277], [2.848, 5.885, 16.072], [7.117, 7.724, 23.966], [0.121, 6.477, 22.384], [3.616, 3.949, 22.596], [5.367, 5.059, 22.87], [3.614, 7.727, 23.971], [8.904, 5.159, 20.807], [5.367, -0.185, 22.878], [0.116, 3.948, 22.596], [8.866, 1.178, 24.358], [5.702, 0.107, 20.728], [1.865, 1.183, 24.366], [3.616, 2.479, 23.99], [5.366, 1.18, 24.356], [-0.027, 3.656, 20.419], [7.077, 5.946, 20.144], [2.113, 0.086, 20.788], [1.866, 8.875, 24.402], [1.866, 3.627, 24.409], [0.754, 2.052, 19.364], [1.944, 9.753, 16.946], [8.863, 3.623, 24.408], [0.119, 9.202, 22.586], [3.609, 1.23, 22.403], [5.223, 5.262, 20.774], [1.865, 6.432, 24.349], [0.248, 9.489, 19.134], [7.115, 1.225, 22.401], [7.456, 0.987, 18.857], [6.911, 3.822, 19.352], [4.78, 2.588, 20.112], [3.03, 0.872, 18.572], [1.798, 5.162, 17.691], [5.833, 7.762, 20.452], [3.604, 6.478, 22.385], [2.189, 7.923, 16.063], [0.118, 7.725, 23.971], [5.368, 8.871, 24.398], [1.866, -0.179, 22.884], [7.116, 9.198, 22.58], [8.239, 7.518, 19.554], [5.449, 3.384, 17.032], [3.614, 9.202, 22.586], [6.959, 9.313, 19.821], [0.116, 2.478, 23.99], [2.831, 1.922, 20.303], [8.867, 6.428, 24.338], [9.638, 0.738, 19.303], [8.866, 5.059, 22.87], [1.866, 5.065, 22.875], [3.947, 7.026, 20.302], [3.362, 5.671, 19.008], [5.369, 3.625, 24.408], [0.642, 3.935, 16.558], [2.087, 7.848, 20.418], [5.364, 6.431, 24.336], [0.118, 1.23, 22.403], [7.116, 2.476, 23.986], [0.346, 5.169, 19.164], [8.659, 10.035, 20.718], [8.865, 8.868, 24.396], [5.944, 5.999, 18.346], [2.324, 9.524, 18.985], [8.868, -0.185, 22.879], [6.682, 7.114, 15.681], [7.114, 6.472, 22.382], [4.788, 4.159, 18.792], [0.781, 7.625, 14.548], [-0.058, 7.366, 19.951], [2.742, 2.635, 15.155], [4.228, -0.006, 15.076], [5.563, 7.186, 13.688], [6.165, 1.022, 11.708], [1.896, 3.681, 20.96], [0.069, 1.914, 14.558], [4.205, 8.312, 15.867], [1.034, 3.941, 14.312], [8.682, 8.027, 15.247], [2.396, 9.49, 14.367], [7.67, 2.88, 17.325], [2.871, 3.427, 18.139], [4.393, 4.128, 15.183], [3.955, 8.318, 18.629], [1.459, 1.739, 16.929], [9.819, 1.12, 17.387]]}, "run_times": ["melt and quench of 2 cells with the learned potential PET-MAD, 64 runs (162 atoms): 2,107 to 6,017 s each on 4 vCPUs (AMD EPYC, Intel Xeon).", "r²SCAN relaxation, 128 runs (162 atoms): 150 to 1,161 s each on 16 vCPUs (AMD EPYC, Intel Xeon).", "HSE06 single point, 4 runs (162 atoms): 513 to 1,019 s each on 16 vCPUs (AMD EPYC, Intel Xeon)."]}